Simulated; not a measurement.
{"formula": "ScHfN2", "space_group": "R-3m", "property": "barrier to an atom's migration", "of": {"atom": "N", "mechanism": "interstitial", "path": "the easiest that leads in all three directions"}, "method": {"name": "r²SCAN in a supercell, on paths from nudged elastic bands in the learned potential PET-MAD", "program": "The DFT code, with UPET 0.3.1 and ASE 3.30 for the paths", "known_error": ""}, "notes": ["The barrier is the least energy, above the lowest form of one isolated interstitial, at which the hops that were found join into one network in three directions. The energy to make the interstitial, its binding to other defects, and zero-point motion are left out.", "The supercell has 64 atoms and repeats every 9.0 Å, with the crystal's lattice held. The interstitial is neutral, since the crystal is a metal.", "The potential's own figures and the hops' lengths come from structures that the learned potential PET-MAD relaxed and DFT didn't. The potential was trained on r²SCAN.", "Within one search, any second potential only recalculates the energies, with no atom moved, and its figures aren't given here.", "The search follows a limited number of forms and hops, and can miss a lower path.", "Fixed settings of the search for hops, unless a run says otherwise: BFGS relaxes the defect's forms to 0.015 eV/Å or for 150 steps, whichever comes first. Each hop is first relaxed halfway along, in up to 5 of the roomiest ways past the atoms in between. Only hops that may bear on a barrier, and a few more, get a band, by one of those ways. Another way gets one only if its middle lies below that band's top, so a lower way can be missed. A band starts with 5 to 9 images between its ends, and has springs of 1 eV/Å² and the improved tangent. FIRE moves it to 0.3 eV/Å or for 25 steps, and then, with its top image climbing and looser limits for the others, to 0.04 eV/Å or for 80 steps. A band that passes a resting place is split there. A top image that hasn't settled is then moved on its own, by BFGS. A hop is given up if its ends relax to other places, if over 0.12 eV/Å is left on its top image, or if an atom jumps over 2.2 Å between images. In a larger cell BFGS relaxes each form and saddle to 0.01 eV/Å or for 110 steps, with a saddle kept from moving along its unstable mode, or along its band if none is found. It counts as lost there if its fastest atom's distance to one of its 4 nearest neighbours changes by over 0.3 Å. Any band still running 120 minutes into the search is stopped, and so is any relaxation at 180 minutes.", "Fixed settings of the denser bands in PET-MAD: up to 12 hops that still have no saddle, and may decide the easiest path or the barrier that was asked for, get such bands from two starts, and keep the lower. Those have 7 to 35 images between their ends, whatever number the run has set, and springs of 5 eV/Å². FIRE moves them whole for up to 250 steps, and only then do their top images climb, by BFGS. They are given up 220 minutes into the search, and in this potential the search's other two limits on time are 180 minutes longer than usual.", "Fixed settings of DFT's correction of a hop: it takes up to 10 quasi-Newton steps, which start from the potential's force constants and move no atom over 0.2 Å. They end once the next is predicted to change the energy by under 0.02 eV, or 0.06 after the last that is allowed, and that change is added. A saddle whose first forces reach 0.15 eV/Å (rms) is also tested by a step off it, if any step is left.", "The values leave out spin–orbit coupling."], "caution": "Some of these results are doubtful; see the notes after them.", "values": {"barrier_in_all_three_directions_eV": 1.22, "hops_calculated_in_DFT": [{"between": "form C and form B", "atoms_move_by_Å": [1.97, 1.92], "saddle_above_the_lowest_form_eV": 1.07}, {"between": "form C and form B", "atoms_move_by_Å": [1.95, 1.92], "saddle_above_the_lowest_form_eV": 1.1}, {"between": "form C and form A", "atoms_move_by_Å": [1.92, 0.83], "saddle_above_the_lowest_form_eV": 1.22}, {"between": "form C and form C", "length_Å": 2.32, "saddle_above_the_lowest_form_eV": 1.22}, {"between": "form C and form A", "atoms_move_in_step": false, "atoms_move_by_Å": [2.4, 1.92], "saddle_above_the_lowest_form_eV": 1.22}, {"between": "form C and form C", "atoms_move_by_Å": [1.99, 1.92], "saddle_above_the_lowest_form_eV": 1.22}, {"between": "form C and form A", "atoms_move_in_step": false, "atoms_move_by_Å": [1.94, 0.83], "saddle_above_the_lowest_form_eV": 1.22}, {"between": "form C and form B", "atoms_move_in_step": false, "atoms_move_by_Å": [1.97, 1.92], "saddle_above_the_lowest_form_eV": 1.22}, {"between": "form C and form A", "atoms_move_in_step": false, "atoms_move_by_Å": [1.99, 0.83], "saddle_above_the_lowest_form_eV": 1.23}, {"between": "form C and form B", "atoms_move_by_Å": [1.99, 1.95], "saddle_above_the_lowest_form_eV": 1.23}], "energy_above_the_lowest_form_eV": {"form C": 0.0, "form B": 0.13, "form A": 0.65}, "neighbours_of_the_moving_atom": {"at_the_limiting_saddle": "1 Sc at 1.94 Å, 3 Hf at 1.98 to 2.31 Å and 1 N at 1.71 Å", "nearest_other_atom_there": "N at 2.36 Å", "nearest_Sc_there_had_they_not_moved": "1.81 Å"}, "by_the_learned_potential_alone": {"barrier_in_all_three_directions_without_size_correction_eV": null, "energies_along_the_limiting_hop_without_size_correction_eV": [0.13, 0.27, 0.99, 0.6, 0.25, 0.21, 0.14, 0.06, 0.04, 0.08, 0.11, 0.15, 0.1, 0.02, 0.06, 0.15, 0.23, 0.59, 1.01, 0.27, 0.15], "limiting_hop_bows_by_Å": 1.3}}, "structure": {"cell": {"a": 3.188, "c": 15.632}, "sites": [["Sc", "3a", 0, 0, 0], ["Hf", "3b", 0, 0, 0.5], ["N", "6c", 0, 0, 0.2484]], "relaxed_in": "r²SCAN", "starting_structure": "a calculated one, made by putting other elements into a structure from the Materials Project or the Crystallography Open Database and relaxing it with the learned potential PET-OMat"}, "ground_state": {"method": "r²SCAN", "program": "dft", "energy_above_hull_meV_per_atom": 0, "magnetic_order": "none"}, "notes_on_the_results": {"notes": ["As the potential relaxes it in this supercell, without DFT, the interstitial can rest in several forms. Form A is at (0.57, 0.15, 0.04), with 2 Sc at 1.97 Å and 1 N at 1.36 Å. Form B, which is 0.12 eV higher, is at (0.33, 0.67, 0.29), with 3 Sc at 1.97 Å and 1 Hf at 1.98 Å. Form C, which is 0.12 eV higher, is at (0.00, 0.00, 0.12), with 1 Sc at 1.96 Å and 3 Hf at 2.00 Å.", "The potential's figures are counted from its own lowest form, which it puts 0.13 eV below the one that is lowest in r²SCAN.", "The path passes a resting place that DFT didn't calculate, and that the potential, on a structure that it alone relaxed, puts within 0.01 eV of the lowest form. If DFT had it lower than that form, the barrier would be higher by the difference.", "The barrier isn't corrected for the strain between the defect and its periodic copies, which is often worth 0.1 eV. The potential's correction, from a cell of 256 atoms (15.6 Å), wasn't applied, since the potential misses r²SCAN's energy for a form or saddle here by over 0.2 eV. With the larger cell's energies, the potential's own barrier would go from 1.01 to 1.27 eV. No elastic band was run there, and its forms and saddles were only relaxed again, so one of them may have turned into another.", "In the potential, and before any correction for the cell's size, the limiting hop has a resting place on the way, 0.99 eV below the saddle.", "On the potential's interstitial and saddle, r²SCAN found forces of 0.22 eV/Å (rms). Relaxing them in r²SCAN moved atoms by up to 0.11 Å. That took 1 step for the interstitial and 1 step for the saddle.", "The easiest path, which crosses the crystal in the ab plane, takes 1.07 eV, by a calculation that rests partly on structures which only the potential relaxed.", "The potential's own barrier has no value, since the interstitial's forms shift against each other by 0.29 eV between supercells of 64 and 256 atoms. Taken as they stand, its energies give 1.01 eV in this supercell."]}, "run_times": {"this_property": ["The learned potential PET-MAD, relaxations and nudged elastic bands for an interstitial's hops, then single points of the smaller cell in PET-OMat (65 atoms, at least 10 paths, minima and saddles relaxed again with 257 atoms): 1.7 h on 16 vCPUs (Intel Xeon).", "The learned potential PET-MAD, finite-difference Hessian to precondition DFT's steps, 13 runs (65 atoms): 46 to 87 s each on 4 vCPUs (AMD EPYC), summing to 13 min.", "r²SCAN single point, 36 runs (65 atoms, 108 k-points): 50 s to 7.6 min each on 16 vCPUs, summing to 1.8 h.", "Together these used 58 vCPU-hours."]}}